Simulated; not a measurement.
{"formula": "CaICl2", "space_group": "P-1", "property": "refractive index and optical absorption", "method": {"name": "r²SCAN+rVV10 by independent particles, moved to HSE06's gap, without excitons, local fields, phonons or spin–orbit coupling", "program": "dft", "known_error": "In our tests on 54 crystals with direct gaps over 1.2 eV, it missed the refractive index measured below the gap by 3% on average, while Abbe numbers were about a quarter too high, and absorption near the edge was often only half the measured."}, "notes": ["Local fields would lower the index and the absorption most for light polarised perpendicular to its layers. In our tests on four layered semiconductors, that index less the one within the layers was 0.2 to 0.6 too high, so a large birefringence may be half the real one, and a small one many times too small or of the wrong sign. If p, d or f levels of I form a band edge, spin–orbit coupling mixes them, which can brighten a weak or forbidden transition, though not one that parity forbids, and can shrink the spread between polarisations.", "The onsets share the error of HSE06's gap. In our tests on 150 semiconductors to which it gave 1 to 4 eV, HSE06 missed the measured gap by 0.3 eV on average, and was up to about 1 eV too narrow in ionic ones.", "Coordinates of k are in the reciprocal axes of the conventional cell.", "The remaining notes are on the crystal's structure and ground state.", "The gap of a halide in r²SCAN+rVV10 is typically 25 to 35% too narrow, by our tests.", "With spin–orbit coupling a gap in r²SCAN+rVV10 is usually too narrow, so it needn't be nearer the real one than the gap without."], "caution": "Some of these results are doubtful; see the notes after them.", "values": {"refractive_index_at_long_wavelengths": 1.76, "electronic_permittivity": 3.11, "refractive_index_at_589_nm": 1.84, "refractive_index_at_589_nm_by_polarisation": {"nearly perpendicular to the ab plane": 1.68, "at 14° from a": 1.79, "at 15° from b": 2.04}, "birefringence_at_long_wavelengths": 0.273, "birefringence_at_589_nm": 0.364, "abbe_number": null, "onset_of_direct_absorption_at_1_per_μm_eV": 2.05, "onset_above_band_gap_eV": 0.02, "onset_of_direct_absorption_at_10_per_μm_eV": 5.29, "direct_absorption_at_589_nm_per_μm": 1.7, "efficiency_of_an_ideal_solar_cell_0.5_μm_thick_by_direct_absorption_percent": 17.0}, "structure": {"cell": {"a": 4.137, "b": 6.96, "c": 9.639, "alpha": 82.93, "beta": 84.15, "gamma": 90.2}, "sites": [["Ca", "2i", 0.2494, 0.2515, -0.0068], ["I", "2i", 0.1052, 0.824, 0.4776], ["Cl", "2i", 0.2163, 0.5526, 0.151], ["Cl", "2i", 0.2875, 0.9317, 0.8571]], "relaxed_in": "r²SCAN+rVV10", "starting_structure": "a calculated one from the Alexandria database"}, "ground_state": {"method": "r²SCAN+rVV10", "program": "dft", "energy_above_hull_meV_per_atom": 85, "magnetic_order": "none"}, "notes_on_the_results": {"notes": ["Every transition is moved up by 0.78 eV, which makes the least direct gap 2.03 eV, as in HSE06. That is also its band gap.", "The transition across r²SCAN+rVV10's least direct gap, at the zone-boundary point k = (0, 0.5, 0), is weak: its Kane energy 2|p|²/m is 0.08 eV, as a mean over polarisations. No transition at that point up to 3.0 eV higher has a mean Kane energy of 1 eV.", "Some polarisation reaches 1 per μm at 2.03 eV, and each has done so by 5.10 eV. But they don't all reach it at once until 5.97 eV.", "Up to 9 eV, the mean ε₂, smoothed by 0.1 eV, has peaks of 0.43 at 3.2 eV, 2.8 at 6.2 eV and 3.9 at 8.2 eV.", "Light of 589 nm lies above the direct gap, so the index there is the real part of a complex one, which we haven't tested and which can change fast with the wavelength. The mean index rises by 0.0488 from 656 to 486 nm, for an Abbe number of 17.2, which doesn't count, since the crystal absorbs at or near those wavelengths.", "Sunlight (AM1.5G) offers 14.0 mA/cm² above the band gap of 2.03 eV, of which a film 500 nm thick on a mirror, with no reflection at its front, absorbs 10.7. With only the radiative loss of a perfect absorber with that gap, a film's efficiency would be 17.0%.", "Spin–orbit coupling, which is left out, narrows the least direct gap by 0.13 eV, and may move the onsets by as much.", "The remaining notes are on the crystal's structure and ground state.", "Started from a learned potential's guess instead, DFT relaxes the crystal into another form, with space group P-1 and 32.74 Å³ per atom, which is 6 meV per atom lower, and which the energy above the hull doesn't count."]}, "run_times": {"this_property": ["HSE06 single point with band energies (8 atoms, 64 k-points, bands at 2 k-points): 22 s on 32 vCPUs (Intel Xeon).", "r²SCAN+rVV10 single point with independent-particle optics (8 atoms, 72 k-points, 99 bands, k·p interpolation between the k-points): 58 s on 4 vCPUs (Intel Xeon).", "r²SCAN+rVV10 single point with independent-particle optics (8 atoms, 72 k-points, 1 k-point for the optics, 24 empty bands): 30 s on 4 vCPUs (Intel Xeon).", "Together these used 18 vCPU-minutes."]}}